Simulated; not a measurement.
{"formula": "Ca4CuAu", "space_group": "C2/c", "property": "orbital make-up of the electronic states", "method": {"name": "r²SCAN, with Löwdin's projections of the states", "program": "our DFT code", "known_error": "In our tests on 61 crystals, our DFT code and VASP agreed within 0.05 eV on a centre and 1 point on a share nine times in ten, but another choice of orbitals often changes a share by 10 to 60% of itself, and typically moves a centre by 0.1 eV, or by 0.3 for an early metal's d and 0.7 for a metal's p."}, "notes": ["Our DFT code projects the states on free atoms' orbitals, made orthogonal by Löwdin's method, and our own script averages over energy, so counts and shares are approximate.", "A shell's centre is the mean energy of the middle 80% of its filled states, over all its element's atoms, and its marks are the means around their 10% and 90% points. Its count includes its share of the bonds, so a formally empty shell has one too.", "Energies are from the Fermi level, and states are counted down to −12 eV. A shell may have gaps between its marks, so its centre is a mean and needn't be a level. Weight in a distant band can pull a mark far out, and the centre too.", "Densities of states are of both spins, and are converged to about 5%, except beside narrow peaks and in dips. Those at the Fermi level are averaged over about 0.1 eV, so beside a steep edge they take in its tail.", "The empty d shell of Ca is projected on for the shares, and not for the counts.", "The d shell of Ca is wide enough to take in part of the neighbours' states, so its weight at the Fermi level can be too high.", "These states are calculated without spin–orbit coupling, which would split Au 5d."], "caution": "Some of these results are doubtful; see the notes after them.", "structure": {"cell": {"a": 8.6, "b": 12.587, "c": 6.811, "beta": 105.54}, "sites": [["Ca", "8f", 0.0966, 0.1797, 0.0323], ["Ca", "8f", 0.1913, 0.4287, 0.4471], ["Cu", "4e", 0, 0.9999, 0.25], ["Au", "4e", 0, 0.6293, 0.25]], "relaxed_in": "r²SCAN", "starting_structure": "a calculated one from the Alexandria database"}, "values": {"filled_shells": {"Cu 3d": {"electrons_per_atom": 9.9, "centre_eV": -3.07, "lower_mark_eV": -3.2, "upper_mark_eV": -2.9}, "Au 5d": {"electrons_per_atom": 9.9, "centre_eV": -4.77, "lower_mark_eV": -4.9, "upper_mark_eV": -4.6}}, "states_at_the_fermi_level_per_eV_per_atom": 0.69, "mean_states_per_eV_per_atom_in_ranges_from_the_fermi_level": {"−1.5 to 0 eV": 0.47, "−0.3 to 0 eV": 0.62, "0 to 0.3 eV": 0.83, "0 to 1.5 eV": 0.91}, "shares_at_the_fermi_level_percent": {"Ca 3d": 57, "Cu 3d": 1, "Au 5d": 1, "the rest": 41}, "states_at_the_fermi_level_per_eV_per_atom_of_its_element": {"Ca 3d": 0.59, "Cu 3d": 0.043, "Au 5d": 0.033}}, "ground_state": {"method": "r²SCAN", "program": "our DFT code", "energy_above_hull_meV_per_atom": 78, "magnetic_order": "none"}, "notes_on_the_results": {"notes": ["Within 1.5 eV of the Fermi level the density of states, per eV and atom and averaged over about 0.1 eV, is highest (1.06) at +1.40 eV. Within 1.5 eV of the Fermi level it is lowest (0.33) at −1.40 eV.", "The rest of the states lies in shells that aren't named, such as most elements' outer s, or in no orbital, as between the atoms. At the Fermi level it is so large that the named shells are a poor description. Most metals' empty p shells aren't projected on, so their neighbours' counts and shares take in part of that weight."]}, "run_times": {"this_property": ["Our DFT code, r²SCAN single point with density of states, 2 runs (12 atoms, 150 k-points, 10×10×10 k-mesh for the density of states): 88 to 90 s each on 16 vCPUs (Intel Xeon).", "Of these, the runs added for the analysis of the shells (methods run: r²SCAN) used 24 vCPU-minutes.", "Of these, the runs added for the analysis of the Fermi level (methods run: r²SCAN) used 23 vCPU-minutes.", "A calculation may also rest on runs that weren't added for it."]}}